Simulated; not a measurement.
{"formula": "Ca2Nb3O8", "space_group": "C2/m", "property": "band gap", "method": {"name": "HSE06, without phonons or spin–orbit coupling", "program": "dft", "known_error": "In our one test on a magnet of a 4d or 5d metal HSE06's gap was about 2 eV wider than the measured one, and in 44 magnetic insulators of 3d metals it missed by 0.7 eV on average."}, "notes": ["Whether the gap is direct is judged in the zone of the magnetic cell, which is twice as large as the crystal's primitive cell and folds its bands.", "An atomic sphere holds only a third to three quarters of a 4d or 5d ion's spin.", "The remaining notes are on the crystal's structure and ground state.", "r²SCAN can choose the wrong magnetic order, or give one to a crystal that really has none."], "caution": "Some of these results are doubtful; see the notes after them.", "values": {"band_gap_eV": 1.1, "gap_type": "indirect", "least_direct_gap_eV": 1.37, "sizes_of_the_largest_moments_within_atomic_spheres_μB": {"Nb": 0.41}}, "structure": {"cell": {"a": 11.697, "b": 6.112, "c": 5.213, "beta": 111.8}, "sites": [["Ca", "4i", 0.268, 0, 0.8267], ["Nb", "2a", 0, 0, 0], ["Nb", "4h", 0, 0.2837, 0.5], ["O", "4i", 0.0976, 0, 0.4156], ["O", "4i", 0.3826, 0, 0.5625], ["O", "8j", 0.1077, 0.2241, 0.8982]], "relaxed_in": "r²SCAN", "starting_structure": "a calculated one from the Open Quantum Materials Database"}, "ground_state": {"method": "r²SCAN", "program": "dft", "energy_above_hull_meV_per_atom": 103, "band_gap_eV": 0.08, "magnetic_order": "antiferromagnetic"}, "notes_on_the_results": {"notes": ["HSE06 can hold up moments and open a false gap in a compound of a 4d or 5d metal that is really a metal, as many ruthenates and molybdates are."]}, "run_times": {"this_property": ["HSE06 single point with band energies, 2 runs (26 atoms, 24 k-points, spin-polarised): 83 s (bands at 7 k-points) and 88 s (bands at 5 k-points) on 16 vCPUs."]}}